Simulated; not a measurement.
{"material": "PdIn on Ga₂AsSb(110)", "family": "semiconductors under one contact", "design": {"semiconductor": "Ga2AsSb", "face": "(110)", "contact": "PdIn"}, "name": "PdIn on Ga₂AsSb(110)", "semiconductor": "Ga2AsSb", "semiconductor_face": "(110)", "contact": "PdIn", "contact_structure": "CsCl type", "contact_space_group": "Pm-3m", "spin": "none, so any magnetic order is left out", "terminating_element": null, "segregated_element": null, "method": "Periodic cells of alternating semiconductor and contact, each with two interfaces and its own orientation of the contact, which takes the strain. The learned potential PET-MAD chose each cell's endings and arrangement. Our DFT code then relaxed all but the semiconductor's middle in r²SCAN (PAW, 480 eV). A barrier joins r²SCAN's Fermi level to the bulk's HSE06 band edges through the electrostatic potential in that middle, with spin–orbit coupling in the valence edge. It and the interface energy are means of the cell's two interfaces. The interface energy is against the bulk semiconductor and the strained contact, whose strain energy is the learned potential's, at the chemical potentials given, which are in the middle of any range that is left free, and against the pure element for any added atoms. That with no reservoir has each cell at the potentials that favour it least, of those that the two crystals allow with the difference between the two mixed elements held as given. A relaxation has settled once its forces are under 0.12 eV/Å and the next step promises under 0.03 eV, or once they are under 0.35 eV/Å and two steps have gained under 0.03 eV.", "check_against_measurements": {"summary": "The calculated electron barriers were compared with 84 published values, for cleanly laid metals and a few silicides on 16 semiconductors, and their difference between two semiconductors under one contact was 0.42 eV off (root mean square), or 0.38 eV without two partly finished cases. Diamond, SiC, GaN and ZnO were then set aside, as their barriers had been 0.6 to 1.2 eV off in separate checks of changing the contact, and on the other eleven it was 0.30 eV off, against 0.58 eV for predicting none, with barriers that were 0.16 eV too low on average, and nearly 0.4 eV on ZnS, ZnTe and CdTe. The difference between two contacts on one III–V crystal was worse than predicting none, and so was that between two nitrides or other such compounds on Si or Ge. On Ge, counting a later comparison, six of the seven contacts that were calculated under 0.35 eV measure 0.49 to 0.60. The ordered alloys, InAs, GaSb, AlSb, AlP, BP, BAs, BeTe, CdSe, the polar faces of CdS, compound contacts on any of these but Si and Ge, hole barriers, interface energies and the effect of changing the face are unchecked.", "properties": {"electron barrier": {"bar": "missed, with an error in a change of 0.42 eV, against a bar of 0.40 and 1.50 for predicting no change, once two partly finished cases are counted", "least_change_taken_as_resolved": "0.45 eV"}}, "failed": {"a barrier's change between two contacts on one III–V crystal": "an error in a change of 0.22 eV, against a bar of 0.40 and 0.17 for predicting no change", "a barrier's change between two nitrides or other such compounds on Si or Ge": "an error in a change of 0.36 eV, against a bar of 0.40 and 0.26 for predicting no change"}}, "notes": ["arsenic's chemical potential is against its layers as r²SCAN relaxed them, which lie much further apart than in grey arsenic", "every interface is clean and at 0 K; the search lets the outer 3 to 4 Å of each crystal mix, which for a reactive metal can take up most or all of the contact, as that may be only 11 Å thick", "the search is short and can miss the lowest arrangement, and the barriers have no image lowering or band bending", "the k-mesh is shifted to leave out the zone's centre, so states at a band's very edge aren't sampled; a negative barrier means that the Fermi level lies in the band, and its size is rough", "VASP supplied the band edges' small steps from the k-mesh to the true extrema, and the spin–orbit shift", "the two mixed elements' chemical potentials differ as the energies of formation of GaAs and GaSb do, or as nearly as the contact allows", "Ga₂AsSb is an ordered crystal, which stands for the alloy with equal parts", "a parent compound's calculated gap is 0.2 to 0.4 eV too narrow, so this crystal's is probably narrower than the real alloy's"], "caution": "Some of these results are doubtful; see the notes after them.", "electron_barrier_eV": 0.18, "hole_barrier_eV": 0.23, "hse06_band_gap_eV": 0.41, "interface_energy_J_per_m2": 0.53, "interface_energy_with_no_reservoir_J_per_m2": 0.89, "values_are": "means over the cells", "cells_without_a_result": 0, "barrier_standard_error_eV": 0.07, "barrier_standard_error_is": "from the 0.14 eV by which such a contact's cells usually scatter", "chemical_potentials_against_the_elements_eV": {"Ga": -0.2, "As": -0.63, "Sb": -0.2, "Pd": -0.57, "In": -0.57}, "cells": [{"contact_face": "(100)", "contact_strains_percent": [4.4, -1.6], "area_angstrom2": 98.6, "formula": "As24Ga52In36Pd47Sb28", "electron_barrier_eV": 0.03, "hole_barrier_eV": 0.38, "interface_energy_J_per_m2": 0.47, "k_mesh": [4, 4, 1], "largest_force_eV_per_angstrom": 0.049, "relaxation_settled": true, "thickest_mixed_layer_angstrom": 0.1, "contact_atoms": 83, "contact_atoms_over_3.6_angstrom_from_the_semiconductors": 47, "structure_from_the_learned_potential": {"lattice_angstrom": [[8.351, 5.905, 0.0], [-8.351, 5.905, 0.0], [-0.919, -1.295, 41.422]], "species": ["Pd", "Pd", "Pd", "Pd", "Pd", "Pd", "Pd", "Pd", "Pd", "In", "In", "In", "In", "In", "In", "In", "In", "In", "Pd", "Pd", "Pd", "Pd", "Pd", "Pd", "Pd", "Pd", "Pd", "Ga", "Ga", "Ga", "Pd", "Ga", "Sb", "Sb", "Sb", "Sb", "As", "Ga", "As", "As", "As", "Ga", "Ga", "Ga", "Ga", "Ga", "Ga", "Ga", "Sb", "Sb", "Sb", "Sb", "As", "Ga", "As", "Ga", "As", "Ga", "As", "Ga", "Ga", "Sb", "Ga", "Sb", "Ga", "Sb", "Ga", "Sb", "As", "Ga", "As", "Ga", "As", "Ga", "As", "Ga", "Ga", "Sb", "Ga", "Sb", "Ga", "Sb", "Ga", "Sb", "As", "Ga", "As", "Ga", "As", "Ga", "As", "Ga", "Ga", "Sb", "Ga", "Sb", "Ga", "Sb", "Ga", "Sb", "As", "As", "As", "As", "Ga", "Ga", "Ga", "Ga", "Ga", "Ga", "Sb", "Ga", "Sb", "Ga", "Sb", "Sb", "Ga", "Ga", "Ga", "As", "As", "As", "As", "Ga", "Sb", "Sb", "Sb", "Ga", "Sb", "Pd", "Ga", "Ga", "Ga", "Pd", "Pd", "Pd", "Pd", "Pd", "Pd", "Pd", "Pd", "Pd", "In", "In", "In", "In", "In", "In", "In", "In", "In", "Pd", "Pd", "Pd", "Pd", "Pd", "Pd", "Pd", "Pd", "Pd", "In", "In", "In", "In", "In", "In", "In", "In", "In", "Pd", "Pd", "Pd", "Pd", "Pd", "Pd", "Pd", "Pd", "Pd", "In", "In", "In", "In", "In", "In", "In", "In", "In"], "cartesian_positions_angstrom": [[2.139, 4.991, -16.532], [3.949, 7.578, -16.559], [0.283, 2.323, -16.51], [-2.465, 4.286, -16.446], [1.158, 9.531, -16.431], [-5.259, 6.328, -16.44], [6.751, 5.494, -16.417], [-3.362, 8.846, -16.336], [-0.721, 6.99, -16.299], [-4.735, 3.992, -14.944], [-2.073, 1.941, -14.94], [-7.666, 5.911, -14.917], [-0.099, 4.545, -14.918], [2.539, 2.715, -14.931], [4.353, 5.365, -14.889], [1.69, 7.269, -14.863], [-3.016, 6.577, -14.707], [-1.113, 9.185, -14.594], [1.544, 9.635, -13.284], [-2.314, 4.097, -13.231], [-5.579, 6.362, -13.187], [6.564, 5.648, -13.213], [-0.597, 6.591, -13.228], [-3.68, 9.131, -13.176], [0.108, 1.994, -13.0], [3.85, 7.802, -12.951], [2.178, 5.207, -12.942], [-4.572, 4.396, -11.948], [0.467, 11.434, -11.89], [-0.127, 4.528, -11.87], [-0.915, 9.122, -11.848], [4.417, 5.397, -11.743], [2.382, 2.695, -11.8], [-2.169, 1.908, -11.622], [1.451, 7.542, -11.607], [-2.718, 7.081, -11.596], [0.096, 10.463, -9.511], [-2.074, 9.053, -9.558], [-4.222, 4.328, -9.416], [4.246, 4.595, -9.339], [-0.037, 4.455, -9.352], [2.041, 8.921, -9.308], [2.147, 3.264, -9.241], [-2.094, 3.079, -9.239], [-4.155, 5.798, -7.344], [0.029, 11.7, -7.305], [-0.067, 5.841, -7.27], [4.192, 5.847, -7.235], [-2.106, 7.456, -7.41], [-6.233, 7.379, -7.34], [2.056, 7.338, -7.267], [6.293, 7.347, -7.253], [-4.176, 4.429, -5.22], [2.088, 8.96, -5.22], [0.0, 10.334, -5.22], [-2.088, 8.96, -5.22], [0.0, 4.429, -5.22], [-2.088, 3.055, -5.22], [4.176, 4.429, -5.22], [2.088, 3.055, -5.22], [-4.176, 5.803, -3.132], [2.088, 7.381, -3.132], [0.0, 11.708, -3.132], [-2.088, 7.381, -3.132], [0.0, 5.803, -3.132], [6.264, 7.381, -3.132], [4.176, 5.803, -3.132], [-6.264, 7.381, -3.132], [-4.176, 4.429, -1.044], [2.088, 8.96, -1.044], [0.0, 10.334, -1.044], [-2.088, 8.96, -1.044], [0.0, 4.429, -1.044], [-2.088, 3.055, -1.044], [4.176, 4.429, -1.044], [2.088, 3.055, -1.044], [-4.176, 5.803, 1.044], [2.088, 7.381, 1.044], [0.0, 11.708, 1.044], [-2.088, 7.381, 1.044], [0.0, 5.803, 1.044], [6.264, 7.381, 1.044], [4.176, 5.803, 1.044], [-6.264, 7.381, 1.044], [-4.176, 4.429, 3.132], [2.088, 8.96, 3.132], [0.0, 10.334, 3.132], [-2.088, 8.96, 3.132], [0.0, 4.429, 3.132], [-2.088, 3.055, 3.132], [4.176, 4.429, 3.132], [2.088, 3.055, 3.132], [-4.176, 5.803, 5.22], [2.088, 7.381, 5.22], [0.0, 11.708, 5.22], [-2.088, 7.381, 5.22], [0.0, 5.803, 5.22], [6.264, 7.381, 5.22], [4.176, 5.803, 5.22], [-6.264, 7.381, 5.22], [-4.177, 4.4, 7.278], [-0.01, 10.335, 7.304], [0.006, 4.418, 7.31], [4.18, 4.455, 7.336], [-2.09, 8.988, 7.271], [2.096, 3.069, 7.293], [2.082, 8.945, 7.32], [-2.087, 3.028, 7.34], [-4.162, 5.833, 9.293], [-0.064, 11.74, 9.361], [-2.069, 7.349, 9.299], [0.013, 5.792, 9.39], [-6.294, 7.331, 9.331], [4.189, 5.806, 9.464], [2.103, 7.371, 9.44], [6.248, 7.443, 9.524], [-2.096, 8.963, 11.302], [2.149, 9.173, 11.325], [2.032, 3.006, 11.373], [-4.108, 4.604, 11.418], [-0.042, 10.344, 11.434], [4.125, 4.306, 11.498], [0.089, 4.552, 11.592], [-2.084, 3.154, 11.651], [1.449, 1.645, 13.686], [-2.188, 7.803, 13.693], [5.621, 7.065, 13.687], [-3.93, 5.392, 13.828], [2.37, 8.613, 13.886], [-0.922, 3.216, 13.928], [0.458, 5.536, 13.962], [-0.12, 10.435, 13.947], [3.779, 4.398, 14.021], [-6.173, 5.221, 15.025], [0.093, 7.895, 15.06], [-4.51, 7.816, 15.043], [-3.681, 3.222, 15.26], [-2.305, 10.004, 15.294], [-1.784, 5.646, 15.305], [2.815, 6.38, 15.28], [-0.595, 0.689, 15.306], [1.55, 3.758, 15.347], [-1.096, 3.281, 16.672], [5.354, 6.582, 16.798], [1.689, 1.386, 16.937], [-3.998, 5.372, 16.965], [0.706, 5.934, 16.986], [-2.064, 7.856, 17.013], [-0.101, 10.458, 16.994], [3.625, 4.016, 17.016], [2.548, 8.639, 17.017], [-0.7, 1.084, 18.397], [-3.344, 2.94, 18.417], [-1.58, 5.494, 18.467], [1.174, 3.649, 18.508], [0.295, 8.254, 18.595], [3.107, 6.345, 18.527], [-2.457, 10.2, 18.539], [-6.229, 5.018, 18.608], [-4.402, 7.605, 18.612], [3.512, 4.006, 20.16], [5.405, 6.602, 20.123], [-1.116, 3.293, 20.105], [-2.03, 7.884, 20.143], [-0.195, 10.597, 20.168], [-6.736, 7.303, 20.16], [0.745, 5.949, 20.138], [2.639, 8.585, 20.173], [-3.87, 5.239, 20.129], [-2.49, 10.172, 21.733], [-0.665, 1.06, 21.806], [1.181, 3.701, 21.761], [0.266, 8.274, 21.737], [-6.187, 4.995, 21.741], [-4.327, 7.549, 21.703], [3.068, 6.287, 21.754], [-3.409, 2.973, 21.793], [-1.588, 5.604, 21.705], [3.555, 3.936, 23.337], [5.383, 6.561, 23.341], [-1.124, 3.374, 23.354], [-2.044, 7.884, 23.387], [-0.177, 10.535, 23.355], [-6.635, 7.279, 23.326], [0.686, 5.99, 23.344], [2.584, 8.61, 23.347], [-3.873, 5.298, 23.389]]}, "structure_relaxed_in_r2scan": {"lattice_angstrom": [[8.351, 5.905, 0.0], [-8.351, 5.905, 0.0], [-0.92, -1.307, 41.421]], "species": ["Pd", "Pd", "Pd", "Pd", "Pd", "Pd", "Pd", "Pd", "Pd", "In", "In", "In", "In", "In", "In", "In", "In", "In", "Pd", "Pd", "Pd", "Pd", "Pd", "Pd", "Pd", "Pd", "Pd", "Ga", "Ga", "Ga", "Pd", "Ga", "Sb", "Sb", "Sb", "Sb", "As", "Ga", "As", "As", "As", "Ga", "Ga", "Ga", "Ga", "Ga", "Ga", "Ga", "Sb", "Sb", "Sb", "Sb", "As", "Ga", "As", "Ga", "As", "Ga", "As", "Ga", "Ga", "Sb", "Ga", "Sb", "Ga", "Sb", "Ga", "Sb", "As", "Ga", "As", "Ga", "As", "Ga", "As", "Ga", "Ga", "Sb", "Ga", "Sb", "Ga", "Sb", "Ga", "Sb", "As", "Ga", "As", "Ga", "As", "Ga", "As", "Ga", "Ga", "Sb", "Ga", "Sb", "Ga", "Sb", "Ga", "Sb", "As", "As", "As", "As", "Ga", "Ga", "Ga", "Ga", "Ga", "Ga", "Sb", "Ga", "Sb", "Ga", "Sb", "Sb", "Ga", "Ga", "Ga", "As", "As", "As", "As", "Ga", "Sb", "Sb", "Sb", "Ga", "Sb", "Pd", "Ga", "Ga", "Ga", "Pd", "Pd", "Pd", "Pd", "Pd", "Pd", "Pd", "Pd", "Pd", "In", "In", "In", "In", "In", "In", "In", "In", "In", "Pd", "Pd", "Pd", "Pd", "Pd", "Pd", "Pd", "Pd", "Pd", "In", "In", "In", "In", "In", "In", "In", "In", "In", "Pd", "Pd", "Pd", "Pd", "Pd", "Pd", "Pd", "Pd", "Pd", "In", "In", "In", "In", "In", "In", "In", "In", "In"], "cartesian_positions_angstrom": [[2.125, 5.023, -16.49], [3.958, 7.586, -16.493], [0.268, 2.339, -16.449], [-2.46, 4.298, -16.39], [1.177, 9.532, -16.414], [-5.263, 6.331, -16.463], [6.729, 5.552, -16.427], [-3.353, 8.869, -16.385], [-0.709, 7.003, -16.341], [-4.751, 4.032, -14.928], [-2.075, 1.941, -14.897], [-7.67, 5.91, -14.927], [-0.098, 4.564, -14.909], [2.555, 2.717, -14.929], [4.353, 5.349, -14.88], [1.661, 7.283, -14.825], [-3.016, 6.596, -14.696], [-1.125, 9.197, -14.612], [1.504, 9.652, -13.285], [-2.338, 4.095, -13.225], [-5.586, 6.364, -13.21], [6.548, 5.614, -13.183], [-0.662, 6.547, -13.2], [-3.662, 9.09, -13.176], [0.088, 1.917, -12.968], [3.843, 7.814, -12.997], [2.207, 5.239, -12.96], [-4.614, 4.379, -11.945], [0.432, 11.409, -11.848], [-0.091, 4.479, -11.886], [-0.944, 9.056, -11.877], [4.419, 5.394, -11.726], [2.348, 2.73, -11.825], [-2.198, 1.9, -11.606], [1.435, 7.535, -11.602], [-2.767, 7.076, -11.522], [0.128, 10.474, -9.48], [-2.032, 9.05, -9.568], [-4.213, 4.315, -9.402], [4.274, 4.576, -9.319], [-0.024, 4.416, -9.351], [2.053, 8.896, -9.318], [2.178, 3.239, -9.248], [-2.088, 3.068, -9.225], [-4.154, 5.8, -7.351], [0.033, 11.705, -7.302], [-0.06, 5.832, -7.283], [4.195, 5.847, -7.235], [-2.091, 7.454, -7.413], [-6.23, 7.379, -7.33], [2.06, 7.332, -7.26], [6.294, 7.341, -7.239], [-4.176, 4.429, -5.22], [2.088, 8.96, -5.22], [0.0, 10.334, -5.22], [-2.088, 8.96, -5.22], [0.0, 4.429, -5.22], [-2.088, 3.055, -5.22], [4.176, 4.429, -5.22], [2.088, 3.055, -5.22], [-4.176, 5.803, -3.132], [2.088, 7.381, -3.132], [0.0, 11.708, -3.132], [-2.088, 7.381, -3.132], [0.0, 5.803, -3.132], [6.264, 7.381, -3.132], [4.176, 5.803, -3.132], [-6.264, 7.381, -3.132], [-4.176, 4.429, -1.044], [2.088, 8.96, -1.044], [0.0, 10.334, -1.044], [-2.088, 8.96, -1.044], [0.0, 4.429, -1.044], [-2.088, 3.055, -1.044], [4.176, 4.429, -1.044], [2.088, 3.055, -1.044], [-4.176, 5.803, 1.044], [2.088, 7.381, 1.044], [0.0, 11.708, 1.044], [-2.088, 7.381, 1.044], [0.0, 5.803, 1.044], [6.264, 7.381, 1.044], [4.176, 5.803, 1.044], [-6.264, 7.381, 1.044], [-4.176, 4.429, 3.132], [2.088, 8.96, 3.132], [0.0, 10.334, 3.132], [-2.088, 8.96, 3.132], [0.0, 4.429, 3.132], [-2.088, 3.055, 3.132], [4.176, 4.429, 3.132], [2.088, 3.055, 3.132], [-4.176, 5.803, 5.22], [2.088, 7.381, 5.22], [0.0, 11.708, 5.22], [-2.088, 7.381, 5.22], [0.0, 5.803, 5.22], [6.264, 7.381, 5.22], [4.176, 5.803, 5.22], [-6.264, 7.381, 5.22], [-4.171, 4.404, 7.273], [-0.001, 10.338, 7.301], [0.006, 4.42, 7.301], [4.185, 4.458, 7.334], [-2.085, 8.995, 7.272], [2.1, 3.071, 7.299], [2.088, 8.949, 7.321], [-2.083, 3.026, 7.35], [-4.15, 5.837, 9.286], [-0.052, 11.732, 9.37], [-2.061, 7.353, 9.29], [0.021, 5.801, 9.375], [-6.285, 7.33, 9.33], [4.196, 5.806, 9.471], [2.116, 7.374, 9.431], [6.266, 7.442, 9.534], [-2.082, 8.956, 11.304], [2.184, 9.152, 11.334], [2.046, 2.985, 11.395], [-4.076, 4.588, 11.391], [-0.023, 10.316, 11.432], [4.14, 4.299, 11.493], [0.124, 4.573, 11.555], [-2.037, 3.158, 11.665], [1.437, 1.638, 13.682], [-2.215, 7.788, 13.687], [5.602, 7.064, 13.607], [-3.918, 5.389, 13.809], [2.34, 8.647, 13.909], [-0.935, 3.15, 13.962], [0.439, 5.52, 13.912], [-0.078, 10.383, 13.964], [3.743, 4.406, 14.027], [-6.133, 5.258, 15.033], [0.076, 7.832, 15.03], [-4.522, 7.848, 15.077], [-3.661, 3.175, 15.258], [-2.324, 9.992, 15.311], [-1.779, 5.605, 15.269], [2.789, 6.391, 15.306], [-0.645, 0.636, 15.277], [1.51, 3.773, 15.356], [-1.111, 3.291, 16.697], [5.355, 6.599, 16.776], [1.664, 1.394, 16.906], [-3.992, 5.354, 16.947], [0.692, 5.929, 17.001], [-2.059, 7.843, 16.982], [-0.094, 10.47, 16.992], [3.614, 4.04, 17.008], [2.559, 8.635, 17.016], [-0.702, 1.108, 18.418], [-3.35, 2.976, 18.454], [-1.61, 5.532, 18.485], [1.199, 3.65, 18.516], [0.279, 8.264, 18.55], [3.106, 6.337, 18.523], [-2.451, 10.193, 18.502], [-6.212, 5.024, 18.572], [-4.397, 7.586, 18.551], [3.53, 3.99, 20.151], [5.405, 6.598, 20.096], [-1.103, 3.318, 20.111], [-2.035, 7.897, 20.161], [-0.19, 10.578, 20.164], [-6.71, 7.284, 20.152], [0.737, 5.968, 20.141], [2.617, 8.594, 20.167], [-3.885, 5.274, 20.152], [-2.515, 10.187, 21.741], [-0.666, 1.048, 21.74], [1.194, 3.692, 21.715], [0.275, 8.262, 21.786], [-6.202, 4.987, 21.768], [-4.332, 7.568, 21.791], [3.08, 6.29, 21.723], [-3.41, 2.974, 21.727], [-1.599, 5.609, 21.754], [3.53, 3.965, 23.344], [5.386, 6.589, 23.334], [-1.126, 3.354, 23.35], [-2.027, 7.908, 23.391], [-0.188, 10.548, 23.357], [-6.666, 7.294, 23.333], [0.715, 5.971, 23.345], [2.608, 8.598, 23.351], [-3.873, 5.273, 23.398]]}}, {"contact_face": "(100)", "contact_strains_percent": [4.4, -1.6], "area_angstrom2": 98.6, "formula": "As24Ga53In36Pd46Sb28", "electron_barrier_eV": 0.22, "hole_barrier_eV": 0.19, "interface_energy_J_per_m2": 0.49, "k_mesh": [4, 2, 1], "largest_force_eV_per_angstrom": 0.044, "relaxation_settled": true, "thickest_mixed_layer_angstrom": 0.0, "contact_atoms": 82, "contact_atoms_over_3.6_angstrom_from_the_semiconductors": 47, "structure_from_the_learned_potential": {"lattice_angstrom": [[4.176, 5.905, 0.0], [-12.527, 5.905, 0.0], [-1.163, -0.645, 41.695]], "species": ["Pd", "Pd", "Pd", "Pd", "Pd", "Pd", "Pd", "Pd", "Pd", "In", "In", "In", "In", "In", "In", "In", "In", "In", "Pd", "Pd", "Pd", "Pd", "Pd", "Pd", "Pd", "Pd", "Pd", "Pd", "Ga", "Sb", "Ga", "Ga", "Sb", "Sb", "Ga", "Sb", "As", "As", "As", "As", "Ga", "Ga", "Ga", "Ga", "Ga", "Ga", "Ga", "Ga", "Sb", "Sb", "Sb", "Sb", "As", "Ga", "As", "Ga", "As", "Ga", "As", "Ga", "Ga", "Sb", "Ga", "Sb", "Ga", "Sb", "Ga", "Sb", "As", "Ga", "As", "Ga", "As", "Ga", "As", "Ga", "Ga", "Sb", "Ga", "Sb", "Ga", "Sb", "Ga", "Sb", "As", "Ga", "As", "Ga", "As", "Ga", "As", "Ga", "Ga", "Sb", "Ga", "Sb", "Ga", "Sb", "Ga", "Sb", "As", "As", "As", "As", "Ga", "Ga", "Ga", "Ga", "Ga", "Ga", "Sb", "Ga", "Ga", "Sb", "Sb", "Sb", "As", "Ga", "As", "Ga", "Ga", "As", "As", "Ga", "Ga", "Sb", "Ga", "Sb", "Ga", "Sb", "Ga", "Ga", "Sb", "Pd", "Pd", "Pd", "Pd", "Pd", "Pd", "Pd", "Pd", "Pd", "In", "In", "In", "In", "In", "In", "In", "In", "In", "Pd", "Pd", "Pd", "Pd", "Pd", "Pd", "Pd", "Pd", "Pd", "In", "In", "In", "In", "In", "In", "In", "In", "In", "Pd", "Pd", "Pd", "Pd", "Pd", "Pd", "Pd", "Pd", "Pd", "In", "In", "In", "In", "In", "In", "In", "In", "In"], "cartesian_positions_angstrom": [[-5.326, 6.649, -16.836], [-4.922, 9.893, -16.734], [-2.599, 2.566, -16.567], [1.07, 5.485, -16.538], [-6.005, 3.393, -16.634], [-2.292, 6.206, -16.629], [-8.42, 10.622, -16.444], [-8.998, 7.589, -16.488], [0.487, 2.084, -16.362], [-6.766, 8.512, -15.214], [-0.877, 4.268, -15.111], [-7.306, 5.482, -15.181], [-4.193, 4.748, -15.065], [-3.679, 7.942, -14.981], [-10.575, 6.051, -14.879], [-0.48, 7.377, -14.87], [-10.297, 9.308, -14.682], [2.912, 6.607, -14.663], [-2.693, 2.904, -13.696], [-4.981, 10.011, -13.633], [-7.964, 10.241, -13.544], [-8.468, 7.2, -13.315], [-6.308, 3.669, -13.364], [-2.348, 5.695, -13.204], [0.016, 2.958, -12.954], [-5.418, 6.367, -12.922], [2.052, 4.99, -12.458], [-0.516, 7.625, -12.11], [-4.19, 4.316, -11.998], [-6.548, 8.59, -11.976], [-7.65, 5.28, -11.893], [-0.341, 5.151, -11.72], [-3.183, 7.702, -11.736], [-10.522, 7.686, -11.683], [-8.183, 11.568, -11.462], [-2.037, 1.599, -11.523], [-4.19, 4.318, -9.447], [-8.247, 4.588, -9.461], [-0.059, 4.406, -9.328], [-8.356, 10.444, -9.259], [-6.223, 9.193, -9.398], [-10.426, 9.041, -9.401], [-2.136, 8.891, -9.42], [-2.102, 3.009, -9.261], [-4.2, 5.761, -7.357], [-0.045, 5.783, -7.289], [-8.305, 5.858, -7.31], [-8.328, 11.772, -7.214], [-6.219, 7.442, -7.402], [-10.409, 7.416, -7.331], [-2.126, 7.345, -7.319], [-2.119, 1.416, -7.238], [-8.351, 4.429, -5.22], [-6.264, 8.96, -5.22], [-4.176, 4.429, -5.22], [-6.264, 3.055, -5.22], [-8.351, 10.334, -5.22], [2.088, 3.055, -5.22], [0.0, 4.429, -5.22], [-2.088, 3.055, -5.22], [-8.351, 5.803, -3.132], [-6.264, 7.381, -3.132], [-4.176, 5.803, -3.132], [-2.088, 7.381, -3.132], [-8.351, 11.708, -3.132], [-10.439, 7.381, -3.132], [0.0, 5.803, -3.132], [-2.088, 1.476, -3.132], [-8.351, 4.429, -1.044], [-6.264, 8.96, -1.044], [-4.176, 4.429, -1.044], [-6.264, 3.055, -1.044], [-8.351, 10.334, -1.044], [2.088, 3.055, -1.044], [0.0, 4.429, -1.044], [-2.088, 3.055, -1.044], [-8.351, 5.803, 1.044], [-6.264, 7.381, 1.044], [-4.176, 5.803, 1.044], [-2.088, 7.381, 1.044], [-8.351, 11.708, 1.044], [-10.439, 7.381, 1.044], [0.0, 5.803, 1.044], [-2.088, 1.476, 1.044], [-8.351, 4.429, 3.132], [-6.264, 8.96, 3.132], [-4.176, 4.429, 3.132], [-6.264, 3.055, 3.132], [-8.351, 10.334, 3.132], [2.088, 3.055, 3.132], [0.0, 4.429, 3.132], [-2.088, 3.055, 3.132], [-8.351, 5.803, 5.22], [-6.264, 7.381, 5.22], [-4.176, 5.803, 5.22], [-2.088, 7.381, 5.22], [-8.351, 11.708, 5.22], [-10.439, 7.381, 5.22], [0.0, 5.803, 5.22], [-2.088, 1.476, 5.22], [0.013, 4.398, 7.254], [-4.189, 4.394, 7.272], [-8.372, 4.446, 7.319], [-8.339, 10.358, 7.338], [-2.123, 8.974, 7.279], [-2.081, 3.034, 7.317], [-10.408, 8.949, 7.334], [-6.274, 8.958, 7.334], [-0.011, 5.844, 9.243], [-4.254, 5.767, 9.329], [-2.149, 7.309, 9.284], [-8.342, 5.816, 9.427], [-8.309, 11.735, 9.45], [-2.08, 1.468, 9.424], [-6.276, 7.39, 9.453], [-10.406, 7.42, 9.494], [-0.047, 4.497, 11.285], [-2.132, 8.901, 11.314], [-4.27, 4.392, 11.385], [2.113, 3.264, 11.468], [-2.129, 3.101, 11.481], [-8.327, 4.395, 11.481], [-8.205, 10.376, 11.556], [-6.144, 8.803, 11.676], [0.048, 5.581, 13.499], [-2.178, 7.413, 13.548], [-4.646, 5.077, 13.791], [-2.374, 1.755, 13.767], [-5.044, 7.724, 13.824], [-8.011, 7.836, 13.922], [-7.781, 11.094, 13.974], [-8.432, 4.75, 13.98], [1.451, 2.618, 14.004], [-2.268, 4.889, 14.459], [-4.417, 2.873, 15.034], [-10.001, 6.34, 15.184], [-6.519, 5.955, 15.236], [-6.216, 9.406, 15.397], [-0.369, 1.175, 15.411], [-3.13, 8.92, 15.5], [-9.286, 9.827, 15.602], [0.194, 4.299, 15.622], [-1.472, 6.587, 16.635], [-2.149, 3.356, 16.719], [-4.803, 7.361, 17.006], [1.815, 5.919, 16.963], [-7.956, 7.882, 17.094], [-8.531, 4.718, 17.175], [-5.318, 4.248, 17.094], [-7.527, 11.241, 17.23], [1.385, 2.511, 17.244], [-3.882, 2.01, 18.323], [-0.244, 4.694, 18.479], [-0.861, 1.658, 18.532], [-2.726, 8.38, 18.499], [-3.284, 5.433, 18.548], [-6.652, 6.112, 18.763], [-6.238, 9.306, 18.839], [-9.28, 9.722, 18.775], [-9.72, 6.575, 18.84], [1.705, 5.964, 20.148], [1.177, 2.744, 20.264], [-7.656, 11.357, 20.31], [-1.405, 6.638, 20.187], [-2.086, 3.437, 20.183], [-4.688, 7.35, 20.228], [-5.123, 3.976, 20.145], [-7.974, 7.89, 20.478], [-8.421, 4.584, 20.331], [-0.148, 4.719, 21.828], [-0.739, 1.522, 21.786], [-9.469, 9.927, 21.891], [-3.335, 5.396, 21.85], [-3.753, 1.989, 21.93], [-6.41, 5.769, 21.81], [-2.705, 8.571, 21.788], [-10.103, 6.776, 22.002], [-6.33, 9.549, 21.964], [1.772, 6.004, 23.507], [1.097, 2.814, 23.551], [-7.685, 11.304, 23.625], [-1.501, 6.673, 23.502], [-1.996, 3.439, 23.512], [-4.758, 7.433, 23.306], [-5.124, 3.95, 23.492], [-8.106, 7.989, 23.491], [-8.48, 4.795, 23.406]]}, "structure_relaxed_in_r2scan": {"lattice_angstrom": [[4.176, 5.905, 0.0], [-12.527, 5.905, 0.0], [-1.194, -0.643, 41.666]], "species": ["Pd", "Pd", "Pd", "Pd", "Pd", "Pd", "Pd", "Pd", "Pd", "In", "In", "In", "In", "In", "In", "In", "In", "In", "Pd", "Pd", "Pd", "Pd", "Pd", "Pd", "Pd", "Pd", "Pd", "Pd", "Ga", "Sb", "Ga", "Ga", "Sb", "Sb", "Ga", "Sb", "As", "As", "As", "As", "Ga", "Ga", "Ga", "Ga", "Ga", "Ga", "Ga", "Ga", "Sb", "Sb", "Sb", "Sb", "As", "Ga", "As", "Ga", "As", "Ga", "As", "Ga", "Ga", "Sb", "Ga", "Sb", "Ga", "Sb", "Ga", "Sb", "As", "Ga", "As", "Ga", "As", "Ga", "As", "Ga", "Ga", "Sb", "Ga", "Sb", "Ga", "Sb", "Ga", "Sb", "As", "Ga", "As", "Ga", "As", "Ga", "As", "Ga", "Ga", "Sb", "Ga", "Sb", "Ga", "Sb", "Ga", "Sb", "As", "As", "As", "As", "Ga", "Ga", "Ga", "Ga", "Ga", "Ga", "Sb", "Ga", "Ga", "Sb", "Sb", "Sb", "As", "Ga", "As", "Ga", "Ga", "As", "As", "Ga", "Ga", "Sb", "Ga", "Sb", "Ga", "Sb", "Ga", "Ga", "Sb", "Pd", "Pd", "Pd", "Pd", "Pd", "Pd", "Pd", "Pd", "Pd", "In", "In", "In", "In", "In", "In", "In", "In", "In", "Pd", "Pd", "Pd", "Pd", "Pd", "Pd", "Pd", "Pd", "Pd", "In", "In", "In", "In", "In", "In", "In", "In", "In", "Pd", "Pd", "Pd", "Pd", "Pd", "Pd", "Pd", "Pd", "Pd", "In", "In", "In", "In", "In", "In", "In", "In", "In"], "cartesian_positions_angstrom": [[-5.318, 6.653, -16.769], [-4.943, 9.914, -16.714], [-2.575, 2.551, -16.568], [1.063, 5.477, -16.506], [-6.028, 3.447, -16.611], [-2.263, 6.178, -16.62], [-8.338, 10.64, -16.472], [-8.966, 7.607, -16.443], [0.495, 2.105, -16.389], [-6.74, 8.507, -15.185], [-0.884, 4.274, -15.098], [-7.301, 5.492, -15.178], [-4.183, 4.727, -15.053], [-3.652, 7.931, -14.955], [-10.572, 6.102, -14.864], [-0.481, 7.402, -14.881], [-10.298, 9.335, -14.712], [2.929, 6.608, -14.666], [-2.67, 2.885, -13.684], [-4.978, 10.036, -13.667], [-7.962, 10.266, -13.574], [-8.464, 7.191, -13.286], [-6.322, 3.682, -13.345], [-2.353, 5.704, -13.214], [0.028, 2.979, -12.956], [-5.453, 6.405, -12.97], [2.066, 4.938, -12.478], [-0.534, 7.651, -12.104], [-4.18, 4.342, -12.012], [-6.558, 8.641, -11.986], [-7.675, 5.268, -11.879], [-0.316, 5.185, -11.708], [-3.195, 7.694, -11.715], [-10.534, 7.681, -11.678], [-8.21, 11.562, -11.434], [-2.053, 1.554, -11.518], [-4.202, 4.297, -9.448], [-8.255, 4.587, -9.435], [-0.082, 4.379, -9.32], [-8.352, 10.432, -9.222], [-6.222, 9.174, -9.39], [-10.433, 9.042, -9.416], [-2.154, 8.888, -9.402], [-2.117, 2.979, -9.262], [-4.206, 5.747, -7.362], [-0.048, 5.767, -7.291], [-8.311, 5.868, -7.295], [-8.324, 11.774, -7.201], [-6.215, 7.436, -7.393], [-10.412, 7.422, -7.335], [-2.128, 7.331, -7.312], [-2.125, 1.405, -7.232], [-8.351, 4.429, -5.22], [-6.264, 8.96, -5.22], [-4.176, 4.429, -5.22], [-6.264, 3.055, -5.22], [-8.351, 10.334, -5.22], [2.088, 3.055, -5.22], [0.0, 4.429, -5.22], [-2.088, 3.055, -5.22], [-8.351, 5.803, -3.132], [-6.264, 7.381, -3.132], [-4.176, 5.803, -3.132], [-2.088, 7.381, -3.132], [-8.351, 11.708, -3.132], [-10.439, 7.381, -3.132], [0.0, 5.803, -3.132], [-2.088, 1.476, -3.132], [-8.351, 4.429, -1.044], [-6.264, 8.96, -1.044], [-4.176, 4.429, -1.044], [-6.264, 3.055, -1.044], [-8.351, 10.334, -1.044], [2.088, 3.055, -1.044], [0.0, 4.429, -1.044], [-2.088, 3.055, -1.044], [-8.351, 5.803, 1.044], [-6.264, 7.381, 1.044], [-4.176, 5.803, 1.044], [-2.088, 7.381, 1.044], [-8.351, 11.708, 1.044], [-10.439, 7.381, 1.044], [0.0, 5.803, 1.044], [-2.088, 1.476, 1.044], [-8.351, 4.429, 3.132], [-6.264, 8.96, 3.132], [-4.176, 4.429, 3.132], [-6.264, 3.055, 3.132], [-8.351, 10.334, 3.132], [2.088, 3.055, 3.132], [0.0, 4.429, 3.132], [-2.088, 3.055, 3.132], [-8.351, 5.803, 5.22], [-6.264, 7.381, 5.22], [-4.176, 5.803, 5.22], [-2.088, 7.381, 5.22], [-8.351, 11.708, 5.22], [-10.439, 7.381, 5.22], [0.0, 5.803, 5.22], [-2.088, 1.476, 5.22], [0.014, 4.402, 7.249], [-4.191, 4.386, 7.26], [-8.373, 4.449, 7.321], [-8.336, 10.365, 7.338], [-2.132, 8.971, 7.281], [-2.079, 3.032, 7.322], [-10.409, 8.954, 7.337], [-6.276, 8.962, 7.331], [-0.006, 5.847, 9.235], [-4.254, 5.749, 9.308], [-2.156, 7.302, 9.279], [-8.34, 5.819, 9.421], [-8.305, 11.73, 9.454], [-2.073, 1.471, 9.431], [-6.266, 7.387, 9.431], [-10.405, 7.418, 9.485], [-0.035, 4.491, 11.259], [-2.149, 8.899, 11.301], [-4.286, 4.37, 11.352], [2.125, 3.249, 11.464], [-2.134, 3.109, 11.488], [-8.325, 4.418, 11.489], [-8.185, 10.369, 11.552], [-6.111, 8.794, 11.649], [0.033, 5.582, 13.487], [-2.192, 7.395, 13.531], [-4.58, 5.161, 13.726], [-2.399, 1.776, 13.765], [-5.076, 7.708, 13.812], [-8.02, 7.796, 13.944], [-7.8, 11.122, 13.981], [-8.437, 4.751, 14.016], [1.46, 2.586, 14.001], [-2.236, 4.861, 14.51], [-4.435, 2.947, 14.988], [-10.022, 6.352, 15.271], [-6.498, 5.918, 15.245], [-6.232, 9.426, 15.388], [-0.414, 1.181, 15.426], [-3.113, 8.88, 15.497], [-9.277, 9.819, 15.611], [0.218, 4.284, 15.627], [-1.472, 6.581, 16.65], [-2.16, 3.356, 16.752], [-4.812, 7.358, 16.994], [1.82, 5.928, 16.985], [-7.954, 7.877, 17.089], [-8.512, 4.692, 17.174], [-5.321, 4.222, 17.092], [-7.547, 11.228, 17.254], [1.398, 2.496, 17.24], [-3.89, 2.002, 18.352], [-0.206, 4.704, 18.506], [-0.83, 1.659, 18.543], [-2.727, 8.357, 18.479], [-3.32, 5.392, 18.528], [-6.61, 6.099, 18.719], [-6.246, 9.292, 18.816], [-9.318, 9.761, 18.784], [-9.732, 6.557, 18.794], [1.706, 5.977, 20.179], [1.181, 2.742, 20.276], [-7.643, 11.365, 20.317], [-1.434, 6.622, 20.184], [-2.081, 3.436, 20.189], [-4.698, 7.356, 20.213], [-5.158, 3.973, 20.15], [-7.99, 7.886, 20.446], [-8.415, 4.583, 20.302], [-0.173, 4.721, 21.824], [-0.728, 1.509, 21.818], [-9.444, 9.938, 21.906], [-3.377, 5.377, 21.842], [-3.776, 2.021, 21.907], [-6.452, 5.815, 21.799], [-2.742, 8.555, 21.782], [-10.081, 6.783, 22.017], [-6.307, 9.511, 21.945], [1.741, 6.002, 23.491], [1.107, 2.835, 23.539], [-7.673, 11.327, 23.604], [-1.52, 6.674, 23.477], [-2.012, 3.447, 23.498], [-4.769, 7.421, 23.32], [-5.158, 3.951, 23.484], [-8.096, 7.977, 23.481], [-8.487, 4.793, 23.394]]}}, {"contact_face": "(210)", "contact_strains_percent": [4.4, -1.0], "area_angstrom2": 74.0, "formula": "As16Ga36In24Pd28Sb18", "electron_barrier_eV": 0.32, "hole_barrier_eV": 0.09, "interface_energy_J_per_m2": 0.58, "rough_electron_barriers_at_the_semiconductors_upper_and_lower_faces_from_the_field_in_its_middle_eV": [0.39, 0.25], "k_mesh": [4, 4, 1], "largest_force_eV_per_angstrom": 0.044, "relaxation_settled": true, "thickest_mixed_layer_angstrom": 1.0, "contact_atoms": 52, "contact_atoms_over_3.6_angstrom_from_the_semiconductors": 28, "structure_from_the_learned_potential": {"lattice_angstrom": [[4.176, 5.905, 0.0], [-8.351, 5.905, 0.0], [5.497, -0.326, 36.777]], "species": ["Pd", "Pd", "Pd", "In", "In", "In", "Pd", "Pd", "In", "In", "In", "Pd", "Pd", "Pd", "Ga", "Pd", "Sb", "Sb", "Ga", "Sb", "Ga", "As", "Ga", "As", "As", "Ga", "Ga", "Ga", "Ga", "Ga", "Sb", "Sb", "Sb", "As", "Ga", "As", "Ga", "As", "Ga", "Ga", "Sb", "Ga", "Sb", "Ga", "Sb", "As", "Ga", "As", "Ga", "As", "Ga", "Ga", "Sb", "Ga", "Sb", "Ga", "Sb", "As", "Ga", "As", "Ga", "As", "Ga", "Ga", "Sb", "Ga", "Sb", "Ga", "Sb", "As", "As", "Ga", "As", "Ga", "Ga", "Ga", "Ga", "Sb", "Sb", "Ga", "Sb", "Pd", "As", "Ga", "Ga", "Ga", "Pd", "Pd", "Pd", "In", "In", "In", "Pd", "Pd", "Pd", "In", "In", "In", "Pd", "Pd", "Pd", "In", "In", "In", "Pd", "Pd", "Pd", "In", "In", "In", "Pd", "Pd", "Pd", "In", "In", "In", "Pd", "Pd", "Pd", "In", "In", "In"], "cartesian_positions_angstrom": [[-1.27, 8.775, -16.063], [1.687, 6.705, -16.076], [-3.916, 10.758, -16.036], [-2.757, 3.682, -15.234], [-5.313, 5.649, -15.199], [-0.078, 1.682, -15.139], [-0.0, 4.445, -14.632], [-5.882, 8.283, -14.419], [-0.084, 7.156, -14.076], [-3.27, 8.969, -13.853], [2.463, 5.056, -13.578], [-7.391, 5.741, -13.428], [-2.55, 5.625, -13.287], [-4.841, 3.804, -13.304], [-1.184, 3.694, -12.58], [0.105, 5.699, -11.824], [-6.031, 7.516, -11.804], [-1.819, 7.699, -11.676], [-4.308, 5.502, -11.559], [2.058, 7.458, -11.337], [-4.1, 11.945, -11.154], [-0.01, 4.521, -9.543], [-6.342, 8.989, -9.516], [-4.179, 10.322, -9.334], [-4.168, 4.485, -9.301], [-2.064, 9.004, -9.342], [-2.073, 3.151, -9.26], [0.022, 5.756, -7.36], [-4.164, 11.717, -7.275], [-4.197, 5.858, -7.258], [-6.278, 7.425, -7.368], [-2.063, 7.36, -7.314], [2.089, 7.367, -7.278], [-4.176, 4.429, -5.22], [-2.088, 8.96, -5.22], [-4.176, 10.334, -5.22], [2.088, 3.055, -5.22], [0.0, 4.429, -5.22], [-2.088, 3.055, -5.22], [-4.176, 5.803, -3.132], [-2.088, 7.381, -3.132], [-4.176, 11.708, -3.132], [-6.264, 7.381, -3.132], [0.0, 5.803, -3.132], [2.088, 7.381, -3.132], [-4.176, 4.429, -1.044], [-2.088, 8.96, -1.044], [-4.176, 10.334, -1.044], [2.088, 3.055, -1.044], [0.0, 4.429, -1.044], [-2.088, 3.055, -1.044], [-4.176, 5.803, 1.044], [-2.088, 7.381, 1.044], [-4.176, 11.708, 1.044], [-6.264, 7.381, 1.044], [0.0, 5.803, 1.044], [2.088, 7.381, 1.044], [-4.176, 4.429, 3.132], [-2.088, 8.96, 3.132], [-4.176, 10.334, 3.132], [2.088, 3.055, 3.132], [0.0, 4.429, 3.132], [-2.088, 3.055, 3.132], [-4.176, 5.803, 5.22], [-2.088, 7.381, 5.22], [-4.176, 11.708, 5.22], [-6.264, 7.381, 5.22], [0.0, 5.803, 5.22], [2.088, 7.381, 5.22], [-4.157, 4.386, 7.221], [-4.226, 10.285, 7.216], [-2.042, 3.101, 7.258], [0.012, 4.494, 7.38], [2.036, 3.023, 7.351], [-2.091, 8.946, 7.381], [-4.273, 11.798, 9.131], [-4.005, 5.56, 9.353], [-6.194, 7.173, 9.352], [-2.111, 1.73, 9.469], [0.085, 5.84, 9.608], [-2.112, 7.49, 9.689], [-3.397, 3.584, 11.029], [-4.755, 10.36, 11.036], [-1.038, 4.059, 11.607], [-6.358, 8.331, 11.701], [-3.637, 5.854, 11.99], [1.199, 4.931, 11.775], [-3.553, 8.321, 11.92], [-0.987, 6.933, 12.259], [1.697, 7.56, 12.859], [-3.837, 11.805, 12.969], [-1.269, 9.678, 12.837], [0.205, 2.655, 13.562], [-5.484, 6.724, 13.583], [-2.472, 4.357, 13.752], [-5.484, 9.348, 14.353], [0.061, 5.367, 14.333], [-2.763, 7.304, 14.403], [2.747, 6.089, 15.129], [-2.885, 10.144, 15.066], [-0.158, 8.151, 15.081], [-4.433, 4.947, 15.738], [-7.201, 6.952, 15.862], [-1.606, 2.896, 15.843], [-4.561, 7.674, 16.526], [1.022, 3.801, 16.482], [-1.785, 5.696, 16.449], [-1.923, 8.464, 17.259], [-4.667, 10.423, 17.247], [0.814, 6.526, 17.213], [-6.177, 5.286, 17.95], [-0.745, 1.363, 18.019], [-3.456, 3.343, 17.97], [-3.544, 6.091, 18.626], [-6.406, 8.05, 18.663], [-0.823, 4.148, 18.632], [-3.798, 8.824, 19.416], [1.805, 4.888, 19.297], [-0.946, 6.857, 19.467], [-1.063, 9.573, 20.106], [-3.936, 11.579, 20.07], [1.636, 7.628, 20.152]]}, "structure_relaxed_in_r2scan": {"lattice_angstrom": [[4.176, 5.905, 0.0], [-8.351, 5.905, 0.0], [5.5, -0.346, 36.771]], "species": ["Pd", "Pd", "Pd", "In", "In", "In", "Pd", "Pd", "In", "In", "In", "Pd", "Pd", "Pd", "Ga", "Pd", "Sb", "Sb", "Ga", "Sb", "Ga", "As", "Ga", "As", "As", "Ga", "Ga", "Ga", "Ga", "Ga", "Sb", "Sb", "Sb", "As", "Ga", "As", "Ga", "As", "Ga", "Ga", "Sb", "Ga", "Sb", "Ga", "Sb", "As", "Ga", "As", "Ga", "As", "Ga", "Ga", "Sb", "Ga", "Sb", "Ga", "Sb", "As", "Ga", "As", "Ga", "As", "Ga", "Ga", "Sb", "Ga", "Sb", "Ga", "Sb", "As", "As", "Ga", "As", "Ga", "Ga", "Ga", "Ga", "Sb", "Sb", "Ga", "Sb", "Pd", "As", "Ga", "Ga", "Ga", "Pd", "Pd", "Pd", "In", "In", "In", "Pd", "Pd", "Pd", "In", "In", "In", "Pd", "Pd", "Pd", "In", "In", "In", "Pd", "Pd", "Pd", "In", "In", "In", "Pd", "Pd", "Pd", "In", "In", "In", "Pd", "Pd", "Pd", "In", "In", "In"], "cartesian_positions_angstrom": [[-1.321, 8.777, -16.077], [1.677, 6.682, -16.095], [-3.918, 10.739, -16.024], [-2.787, 3.7, -15.24], [-5.346, 5.683, -15.209], [-0.098, 1.656, -15.147], [0.008, 4.437, -14.647], [-5.933, 8.298, -14.416], [-0.052, 7.154, -14.063], [-3.309, 8.953, -13.877], [2.475, 5.053, -13.582], [-7.389, 5.724, -13.403], [-2.477, 5.597, -13.268], [-4.869, 3.802, -13.353], [-1.154, 3.646, -12.603], [0.127, 5.678, -11.805], [-5.993, 7.509, -11.81], [-1.83, 7.741, -11.715], [-4.29, 5.475, -11.588], [2.092, 7.454, -11.303], [-4.088, 11.945, -11.127], [-0.012, 4.534, -9.518], [-6.351, 8.991, -9.535], [-4.181, 10.304, -9.315], [-4.184, 4.492, -9.291], [-2.064, 8.994, -9.342], [-2.085, 3.179, -9.244], [0.025, 5.763, -7.345], [-4.157, 11.715, -7.268], [-4.205, 5.858, -7.25], [-6.278, 7.432, -7.377], [-2.063, 7.356, -7.311], [2.094, 7.37, -7.279], [-4.176, 4.429, -5.22], [-2.088, 8.96, -5.22], [-4.176, 10.334, -5.22], [2.088, 3.055, -5.22], [0.0, 4.429, -5.22], [-2.088, 3.055, -5.22], [-4.176, 5.803, -3.132], [-2.088, 7.381, -3.132], [-4.176, 11.708, -3.132], [-6.264, 7.381, -3.132], [0.0, 5.803, -3.132], [2.088, 7.381, -3.132], [-4.176, 4.429, -1.044], [-2.088, 8.96, -1.044], [-4.176, 10.334, -1.044], [2.088, 3.055, -1.044], [0.0, 4.429, -1.044], [-2.088, 3.055, -1.044], [-4.176, 5.803, 1.044], [-2.088, 7.381, 1.044], [-4.176, 11.708, 1.044], [-6.264, 7.381, 1.044], [0.0, 5.803, 1.044], [2.088, 7.381, 1.044], [-4.176, 4.429, 3.132], [-2.088, 8.96, 3.132], [-4.176, 10.334, 3.132], [2.088, 3.055, 3.132], [0.0, 4.429, 3.132], [-2.088, 3.055, 3.132], [-4.176, 5.803, 5.22], [-2.088, 7.381, 5.22], [-4.176, 11.708, 5.22], [-6.264, 7.381, 5.22], [0.0, 5.803, 5.22], [2.088, 7.381, 5.22], [-4.158, 4.385, 7.207], [-4.23, 10.297, 7.217], [-2.044, 3.098, 7.256], [0.003, 4.495, 7.365], [2.033, 3.028, 7.347], [-2.096, 8.959, 7.395], [-4.273, 11.824, 9.13], [-3.995, 5.55, 9.364], [-6.184, 7.177, 9.336], [-2.169, 1.694, 9.444], [0.05, 5.781, 9.616], [-2.088, 7.495, 9.704], [-3.386, 3.564, 11.031], [-4.738, 10.357, 11.034], [-1.037, 4.071, 11.592], [-6.342, 8.346, 11.679], [-3.626, 5.858, 11.985], [1.208, 4.917, 11.837], [-3.507, 8.351, 11.947], [-0.998, 6.959, 12.281], [1.718, 7.56, 12.858], [-3.822, 11.808, 12.956], [-1.243, 9.709, 12.863], [0.215, 2.647, 13.588], [-5.479, 6.72, 13.564], [-2.423, 4.374, 13.752], [-5.483, 9.345, 14.357], [0.086, 5.382, 14.347], [-2.782, 7.298, 14.416], [2.806, 6.089, 15.143], [-2.899, 10.131, 15.074], [-0.211, 8.14, 15.054], [-4.431, 4.949, 15.727], [-7.174, 6.95, 15.846], [-1.618, 2.878, 15.828], [-4.563, 7.671, 16.542], [1.004, 3.784, 16.464], [-1.798, 5.681, 16.453], [-1.938, 8.459, 17.258], [-4.677, 10.41, 17.261], [0.829, 6.529, 17.185], [-6.188, 5.283, 17.951], [-0.696, 1.337, 18.01], [-3.478, 3.383, 17.932], [-3.539, 6.084, 18.628], [-6.404, 8.051, 18.672], [-0.841, 4.12, 18.61], [-3.803, 8.837, 19.436], [1.753, 4.876, 19.306], [-0.922, 6.817, 19.379], [-1.057, 9.529, 20.101], [-3.962, 11.568, 20.09], [1.61, 7.619, 20.112]]}}, {"contact_face": "(110)", "contact_strains_percent": [4.4, 4.4], "area_angstrom2": 49.3, "formula": "As10Ga24In16Pd17Sb12", "electron_barrier_eV": 0.15, "hole_barrier_eV": 0.26, "interface_energy_J_per_m2": 0.59, "k_mesh": [4, 4, 1], "largest_force_eV_per_angstrom": 0.057, "relaxation_settled": true, "thickest_mixed_layer_angstrom": 0.5, "contact_atoms": 33, "contact_atoms_over_3.6_angstrom_from_the_semiconductors": 18, "structure_from_the_learned_potential": {"lattice_angstrom": [[0.0, 5.905, 0.0], [-8.351, 0.0, 0.0], [1.649, 0.927, 36.33]], "species": ["In", "In", "In", "Pd", "Pd", "Pd", "Pd", "Pd", "In", "Pd", "In", "In", "Ga", "Sb", "Sb", "Ga", "As", "As", "Ga", "Ga", "Ga", "Ga", "Sb", "Sb", "As", "Ga", "As", "Ga", "Ga", "Sb", "Ga", "Sb", "As", "Ga", "As", "Ga", "Ga", "Sb", "Ga", "Sb", "As", "Ga", "As", "Ga", "Ga", "Sb", "Ga", "Sb", "As", "As", "Ga", "Ga", "Sb", "Ga", "Ga", "Sb", "Ga", "Pd", "In", "Ga", "Pd", "Pd", "Pd", "Pd", "In", "In", "In", "Pd", "Pd", "Pd", "In", "In", "In", "Pd", "Pd", "Pd", "In", "In", "In"], "cartesian_positions_angstrom": [[-1.299, 3.555, -16.131], [-4.196, 1.436, -16.013], [-6.761, 5.682, -16.046], [-1.377, 0.47, -16.015], [-6.853, 2.865, -16.107], [-4.054, 4.299, -15.963], [-2.689, 2.344, -13.976], [-8.116, 4.633, -13.944], [-8.305, 1.723, -13.98], [-5.036, 6.002, -13.695], [-2.474, 5.104, -13.7], [-5.461, 3.346, -13.67], [-0.119, 5.576, -11.618], [-6.352, 1.459, -11.582], [-2.075, 1.612, -11.488], [-4.129, 5.894, -11.31], [-4.182, 4.419, -9.358], [-8.333, 4.464, -9.376], [-6.274, 3.062, -9.434], [-2.056, 3.119, -9.356], [-4.184, 5.808, -7.289], [-8.342, 5.823, -7.287], [-2.091, 1.474, -7.318], [-6.259, 1.489, -7.329], [-4.176, 4.429, -5.22], [-6.264, 3.055, -5.22], [-8.351, 4.429, -5.22], [-2.088, 3.055, -5.22], [-4.176, 5.803, -3.132], [-6.264, 1.476, -3.132], [-8.351, 5.803, -3.132], [-2.088, 1.476, -3.132], [-4.176, 4.429, -1.044], [-6.264, 3.055, -1.044], [-8.351, 4.429, -1.044], [-2.088, 3.055, -1.044], [-4.176, 5.803, 1.044], [-6.264, 1.476, 1.044], [-8.351, 5.803, 1.044], [-2.088, 1.476, 1.044], [-4.176, 4.429, 3.132], [-6.264, 3.055, 3.132], [-8.351, 4.429, 3.132], [-2.088, 3.055, 3.132], [-4.176, 5.803, 5.22], [-6.264, 1.476, 5.22], [-8.351, 5.803, 5.22], [-2.088, 1.476, 5.22], [-4.201, 4.425, 7.29], [-8.324, 4.461, 7.31], [-2.09, 3.074, 7.317], [-6.259, 3.068, 7.288], [-2.14, 1.278, 9.287], [-8.204, 5.88, 9.382], [-4.401, 5.637, 9.461], [-6.232, 1.824, 9.634], [-7.97, 4.625, 11.492], [-5.384, 3.902, 11.477], [-2.654, 3.003, 11.39], [-5.324, 0.607, 11.963], [-2.949, 5.696, 11.615], [-1.091, 3.887, 13.419], [-6.907, 5.536, 13.64], [-3.813, 1.82, 13.615], [-1.12, 0.859, 13.451], [-6.836, 2.618, 13.548], [-3.994, 4.603, 13.847], [-8.056, 1.54, 15.897], [-5.576, 3.579, 15.847], [-2.433, 5.85, 15.768], [-8.185, 4.582, 15.934], [-5.311, 0.712, 15.793], [-2.425, 2.748, 15.808], [-6.559, 5.65, 18.08], [-3.973, 1.85, 17.949], [-1.231, 3.452, 18.165], [-6.732, 2.595, 18.133], [-3.859, 4.678, 17.956], [-1.157, 0.572, 18.114]]}, "structure_relaxed_in_r2scan": {"lattice_angstrom": [[0.0, 5.905, 0.0], [-8.351, 0.0, 0.0], [1.566, 1.073, 36.379]], "species": ["In", "In", "In", "Pd", "Pd", "Pd", "Pd", "Pd", "In", "Pd", "In", "In", "Ga", "Sb", "Sb", "Ga", "As", "As", "Ga", "Ga", "Ga", "Ga", "Sb", "Sb", "As", "Ga", "As", "Ga", "Ga", "Sb", "Ga", "Sb", "As", "Ga", "As", "Ga", "Ga", "Sb", "Ga", "Sb", "As", "Ga", "As", "Ga", "Ga", "Sb", "Ga", "Sb", "As", "As", "Ga", "Ga", "Sb", "Ga", "Ga", "Sb", "Ga", "Pd", "In", "Ga", "Pd", "Pd", "Pd", "Pd", "In", "In", "In", "Pd", "Pd", "Pd", "In", "In", "In", "Pd", "Pd", "Pd", "In", "In", "In"], "cartesian_positions_angstrom": [[-1.295, 3.524, -16.159], [-4.176, 1.401, -16.036], [-6.738, 5.675, -16.033], [-1.366, 0.469, -16.07], [-6.878, 2.881, -16.09], [-4.046, 4.227, -16.018], [-2.697, 2.329, -13.993], [-8.162, 4.642, -13.959], [-8.315, 1.726, -13.95], [-5.034, 5.957, -13.791], [-2.494, 5.089, -13.697], [-5.461, 3.312, -13.658], [-0.113, 5.606, -11.605], [-6.332, 1.468, -11.55], [-2.092, 1.62, -11.472], [-4.137, 5.849, -11.357], [-4.185, 4.436, -9.34], [-8.339, 4.484, -9.361], [-6.279, 3.088, -9.419], [-2.063, 3.14, -9.361], [-4.188, 5.826, -7.282], [-8.344, 5.835, -7.28], [-2.093, 1.487, -7.321], [-6.264, 1.497, -7.324], [-4.176, 4.429, -5.22], [-6.264, 3.055, -5.22], [-8.351, 4.429, -5.22], [-2.088, 3.055, -5.22], [-4.176, 5.803, -3.132], [-6.264, 1.476, -3.132], [-8.351, 5.803, -3.132], [-2.088, 1.476, -3.132], [-4.176, 4.429, -1.044], [-6.264, 3.055, -1.044], [-8.351, 4.429, -1.044], [-2.088, 3.055, -1.044], [-4.176, 5.803, 1.044], [-6.264, 1.476, 1.044], [-8.351, 5.803, 1.044], [-2.088, 1.476, 1.044], [-4.176, 4.429, 3.132], [-6.264, 3.055, 3.132], [-8.351, 4.429, 3.132], [-2.088, 3.055, 3.132], [-4.176, 5.803, 5.22], [-6.264, 1.476, 5.22], [-8.351, 5.803, 5.22], [-2.088, 1.476, 5.22], [-4.204, 4.43, 7.293], [-8.322, 4.464, 7.311], [-2.09, 3.082, 7.308], [-6.256, 3.062, 7.29], [-2.162, 1.276, 9.266], [-8.214, 5.873, 9.392], [-4.396, 5.6, 9.48], [-6.246, 1.806, 9.626], [-8.016, 4.58, 11.502], [-5.381, 3.891, 11.449], [-2.6, 2.973, 11.411], [-5.323, 0.597, 11.954], [-2.937, 5.669, 11.625], [-1.09, 3.853, 13.472], [-6.942, 5.561, 13.62], [-3.817, 1.772, 13.637], [-1.12, 0.862, 13.443], [-6.805, 2.61, 13.545], [-3.999, 4.582, 13.844], [-8.049, 1.559, 15.917], [-5.525, 3.56, 15.842], [-2.372, 5.728, 15.762], [-8.153, 4.575, 15.947], [-5.302, 0.682, 15.8], [-2.435, 2.705, 15.819], [-6.54, 5.723, 18.144], [-3.999, 1.841, 17.992], [-1.257, 3.478, 18.174], [-6.741, 2.675, 18.142], [-3.886, 4.687, 17.968], [-1.187, 0.613, 18.112]]}}], "notes_on_the_results": {"notes": ["at electron barriers under 0.19 eV the Fermi level is inside r²SCAN's own conduction band, whose electrons may hold the barrier up", "the search could add or remove atoms at the chemical potentials given, as if from a reservoir, and the interface energy includes what that gained; had the two crystals been their only source, with pure elements left over or the alloy's proportions shifted, the same cells would give 0.89 J/m², or less if those elements reacted in turn"]}, "run_times": ["structure search with the learned potential PET-MAD, 5 runs (79 to 187 atoms): 536 to 1,506 s each on 16 vCPUs (AMD EPYC).", "r²SCAN relaxation in our DFT code, 2 runs (187 atoms): 157 to 170 s each on 60 vCPUs (AMD EPYC, Intel Xeon).", "r²SCAN single point in our DFT code (187 atoms): 896 s on 60 vCPUs (AMD EPYC).", "r²SCAN single point in our DFT code (187 atoms): 160 s on 60 vCPUs (Intel Xeon).", "r²SCAN relaxation in our DFT code, 2 runs (79 to 122 atoms): 61 to 164 s each on 16 vCPUs (AMD EPYC).", "r²SCAN single point in our DFT code, 2 runs (79 to 122 atoms): 83 to 394 s each on 16 vCPUs (AMD EPYC)."]}